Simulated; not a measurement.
{"formula": "Np2MnIr3", "space_group": "R-3m", "property": "Mössbauer parameters", "of": {"nucleus": "237Np"}, "method": {"name": "r²SCAN", "program": "dft", "known_error": "In our tests its isomer shifts missed 6 measured ones by 6 mm/s on average, of a range of 92."}, "notes": ["The parameters are for atoms at rest. They are calculated with harder PAW data than usual. Velocities are for the γ ray of 59.54 keV. The coupling is eQVzz, for the ground level's tabulated quadrupole moment Q of +3886 mb (Stone, IAEA, INDC(NDS)-0833, 2021).", "The isomer shift is against NpAl₂, from the density at the nucleus by a straight line that is fitted to the measured shifts of 6 sites. So few sites, of which only one is in a metal, make the known error itself unsure. The one of Np(VI) was missed by 16 mm/s when it was left out of the fit. We haven't compared this nucleus's calculated couplings with measured ones.", "Spin–orbit coupling is left out, which can move the gradients at and beside Np and Ir. In our tests it moved some heavy elements' by next to nothing, and Bi's in Bi₂Se₃ by over half.", "The gradients are those of the magnetic state, whose order, uneven filling of the orbitals or slight distortion can give a site a gradient or an asymmetry that the structure's symmetry forbids.", "The remaining notes are on the crystal's structure and ground state.", "A partly filled 5f shell has several states in r²SCAN, and a calculation can end in one that is up to 0.1 eV per atom above the lowest, with another gap and another ranking of the magnetic orders. In our tests, r²SCAN's volumes for metals with moments on uranium, plutonium or americium ran from 6% too small to 15% too large.", "The ground state's moments on neptunium are the spins alone, without the orbital moments that spin–orbit coupling brings. The real moments on neptunium, and their order, may be quite different, and in many such metals they vanish.", "DFT can miss strong correlation in the 5f bands of neptunium, so the real states at the Fermi level may be quite different.", "r²SCAN can give a metal moments that are too large, or that the real one lacks, and can choose the wrong order."], "caution": "The crystal's structure or ground state is in some doubt; see the notes after the results.", "structure": {"cell": {"a": 5.5, "c": 12.344}, "sites": [["Np", "6c", 0, 0, 0.3746], ["Mn", "3a", 0, 0, 0], ["Ir", "9d", 0.5, 0, 0.5]], "relaxed_in": "r²SCAN", "starting_structure": "a guess, made by putting other elements into another crystal's structure, and relaxing or resizing it with learned potentials"}, "values": {"sites": {"Np": {"isomer_shift_mm_per_s": -8, "quadrupole_coupling_mm_per_s": null}}}, "ground_state": {"method": "r²SCAN", "program": "dft", "energy_above_hull_meV_per_atom": 0, "magnetic_order": "ferrimagnetic"}, "notes_on_the_results": {"notes": ["At Np the calculation gives a quadrupole coupling eQVzz of +20.38 mm/s, from Vzz = +10.4 along c (towards a neighbouring Np) and η = 0, with Vzz in 10²¹ V/m².", "No quadrupole coupling is given as a value, since the f shell may be partly filled, and this calculation can't be relied on for which of its orbitals are filled.", "No hyperfine field is given, since at Np it usually comes mostly from the 5f electrons' orbital moment, which needs spin–orbit coupling.", "The remaining notes are on the crystal's structure and ground state.", "Spin–orbit coupling takes the ground state's density of states at the Fermi level from 0.95 to 1.15 per eV per atom. So large a change may come from a sharp peak, and is then unreliable."]}, "run_times": {"this_property": ["r²SCAN single point with electric field gradients, 2 runs (6 atoms, spin-polarised, 800 eV cutoff): 1.9 min (12×12×12 k-mesh) and 6.2 min (16×16×16 k-mesh) on 16 vCPUs (Intel Xeon)."]}}